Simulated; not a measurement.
{"formula": "Sc3InS6", "space_group": "R3", "property": "Pockels effect", "method": {"name": "r²SCAN perturbation theory for χ⁽²⁾, the Raman tensors, the Born charges and the vibrations at Γ, in a clamped cell at 0 K and at low optical frequency", "program": "The DFT code, with our own scripts for combining those by Veithen, Gonze and Ghosez's formula", "known_error": "In our tests on ten bulk crystals with gaps over 1.5 eV in r²SCAN, a main entry was typically 16% from the measured one and 0.6 to 1.3 times it, but three or four times off against films of AlN and GaN, and other entries were rougher."}, "notes": ["r is in Voigt's notation, with x along a and z along c. Symmetry gives the entries that aren't listed, and all change sign in the inverted crystal.", "Each largest value is over all polarisations of the light and directions of the field. The field's sense, which isn't given, is the one that makes r positive, and its parts' signs follow that.", "A field E changes the refractive index n by −n³rE/2.", "The remaining notes are on the crystal's structure and ground state.", "The gap in r²SCAN is typically 20 to 30% too narrow, by our tests."], "structure": {"cell": {"a": 6.495, "c": 17.626}, "sites": [["Sc", "3a", 0, 0, 0], ["Sc", "3a", 0, 0, 0.1958], ["Sc", "3a", 0, 0, 0.5049], ["In", "3a", 0, 0, 0.7017], ["S", "9b", 0.0015, 0.69, 0.5972], ["S", "9b", 0.0107, 0.3102, 0.0975]], "relaxed_in": "r²SCAN", "starting_structure": "a calculated one from the Alexandria database"}, "values": {"largest_r_pm_per_V": 1.27, "largest_n3r_pm_per_V": 26.5, "largest_n3r_over_the_permittivity_along_the_field_pm_per_V": 1.34, "of_the_largest_r": {"light_polarised": "at θ = 52° from z and φ = 20° from x", "field": "at θ = 74° from z and φ = 11° from x", "electrons_part_pm_per_V": 0.47, "ions_part_pm_per_V": 0.81, "clamped_permittivity_along_the_field": 19.8, "vibrations_that_give_most": [{"frequency_cm-1": 185, "part_pm_per_V": 0.55, "kinetic_energy": "74% on S and 24% on Sc"}, {"frequency_cm-1": 140, "part_pm_per_V": 0.45, "kinetic_energy": "83% on S and 16% on Sc"}, {"frequency_cm-1": 234, "part_pm_per_V": -0.39, "kinetic_energy": "72% on S and 25% on Sc"}]}, "r_pm_per_V": {"r33": 0.99, "r51": 0.82, "r22": -0.52, "r11": 0.44, "r41": 0.13, "r13": -0.04}, "electrons_parts_pm_per_V": {"r33": 0.63, "r51": 0.12, "r22": -0.63, "r11": -0.05, "r41": 0.0, "r13": 0.12}, "ions_parts_pm_per_V": {"r33": 0.35, "r51": 0.7, "r22": 0.11, "r11": 0.49, "r41": 0.13, "r13": -0.16}, "refractive_indices_for_light_polarised": {"across c": 2.746, "along c": 2.757}}, "ground_state": {"method": "r²SCAN", "program": "dft", "energy_above_hull_meV_per_atom": 45, "magnetic_order": "none"}, "notes_on_the_results": {"notes": ["The electrons' response keeps r²SCAN's own gap, which is about 1.8 eV on its k-mesh, though a mesh can miss the band edges. The cell is clamped, as above its acoustic resonances, so the part that a piezoelectric strain adds is left out.", "The product n³r is largest for about the same light and field as r.", "The ratio of n³r to the clamped permittivity along the field is largest for about the same light and field as r."]}, "run_times": {"this_property": ["r²SCAN DFPT Raman tensors and χ⁽²⁾ with their ground state (10 atoms, 4×4×4 k-mesh, further k-points of its own for the field's response): 2.3 min on 16 vCPUs (Intel Xeon).", "r²SCAN DFPT Γ-point phonons, permittivity and Born charges with their ground state (10 atoms, 81 k-points, further k-points of its own for the field's response): 5 s on one H100 GPU.", "Together these used 37 vCPU-minutes and 5 s of an H100."]}}